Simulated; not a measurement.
{"film": "amorphous In–Ga–Zn oxide (In:Ga:Zn = 2:1:3)", "defect": "one H in an oxygen vacancy", "method": "Plane-wave PAW DFT in VASP 6.6.1, with the potentials In_d, Ga_d_GW, Zn, O and H, at 450 eV, in a periodic amorphous cell of about 72 metal atoms, made self-consistent at the one k-point (¼, ¼, ¼). Each run begins with a rough one in PBEsol, which in a charged cell gives a BRMIX warning, as it starts from neutral atoms. Every run is a single point at a structure that r²SCAN relaxed in our DFT code, in a cell that a learned potential had quenched. A defect's structure is a minimum from a search about one site. It needn't be the lowest there, nor its charge the stable one. The cell has one defect for about 100 O, and a uniform background cancels any charge. Its O are matched to the perfect film's by the least movement, which also names any vacant site, and a distance from the defect is from the nearest of that site and its H. r²SCAN and LAK are meta-GGAs, and HSE06 is a screened hybrid. A quadrupole coupling, as NMR sees it, is C_Q = eQV_zz/h, where V_zz is the largest principal value in size of the electric field gradient at the nucleus, with the atoms at rest and no spin. η is that tensor's asymmetry, from 0 to 1, and near 1 the sign of C_Q means little. Q is 2.85783 for ²H, −25.58 for ¹⁷O, 772 for ¹¹⁵In, 107 for ⁷¹Ga and 122 for ⁶⁷Zn, in mb (Pyykkö, Mol. Phys. 116, 1328, 2018), the last good to 8%. The cores are frozen, so their polarisation is left out. The atoms described are any H, any hydroxyl's O, the nearest metal to any H on metal and, where electrons are trapped, the nearby metal or pair of metals whose spheres gain most s electrons in r²SCAN. Beside an H, those must also match the metals that hold the electrons in our DFT code. If that leaves no O or no metal, the most changed one is added, which is that within 4 Å whose 1s level the defect moves most, up or down. In, Ga and Zn count as bonded to O within 2.65, 2.35 and 2.5 Å, and to H within 2.45, 2.2 and 2.25, and H to O within 1.3.", "film's_making": "The film is modelled by 7 cubic, periodic and stoichiometric cells of 162 atoms, with no surface and no hydrogen of their own. A learned potential cooled each from a melt, at 10 K/ps from 1,900 to 700 K, at no pressure. 3 more of this film's cells were dropped for beginning to crystallise. r²SCAN relaxed the cells to zero pressure, though a cube keeps a shear stress of about 1 GPa, and aged them: it put a vacancy (neutral, and +2) or a proton at each O, or a hydride beside each metal atom, relaxed, undid that and relaxed again, and kept any form that was over 0.04 eV lower with no O–O or metal–metal bond. A wider search can still find lower ones. A sputtered or ALD film isn't made so, and its structure may differ.", "known_errors": "Against PySCF's r²SCAN with all electrons in 11 small molecules, the gradients at In, Ga and Zn were on average 10 to 12% too small with the usual potentials, and 2 to 4% with semicore ones, which free the next s and p shells. With either they were about 4% too small at O, and 3% too large at H. In four cells of amorphous InGaZnO₄, semicore potentials raised In's by 10%, Ga's by 9% and Zn's by 4%. No value here is corrected for that. In five defects' cells with the usual potentials, a cutoff of 600 eV or four k-points moved an element's in r²SCAN by under 1% on average. No larger cell was tried, and no second code has repeated a film.", "lab_check": "Against seven measured couplings of Zn, Ga and O in crystalline oxides and hydroxides, r²SCAN's median miss was 20%, which misses our bar of 15%, LAK's 20% and HSE06's 18%. r²SCAN's were 20 to 26% too small at three Ga, 43% at the one Zn, and up to 17% too large at three O. With semicore potentials, which we tried afterwards, its median miss was 18%. We found none at In or H, or in a film.", "series": "Quadrupole couplings: single H atoms in oxygen vacancies in amorphous In–Ga–Zn oxide (In:Ga:Zn = 2:1:3)", "cell": {"name": "cell 3, site 121", "atoms_with_no_defect": "In24 Ga12 Zn36 O90", "side_Å": 12.69, "film's_density_g/cm³": 6.06}, "charge": "+1", "hydrogen_is": "H on metal", "metals_about_the_vacant_site_in_the_perfect_film": "In2Zn2", "atoms_within_4_Å_of_the_defect_or_described_below,_by_their_numbers_in_this_cell,_xyz_in_Å": "the vacant site: 0.27 0.10 -0.02; H 161: 0.00 0.00 0.00; Zn 58: -0.27 -1.77 -0.23; In 22: -1.26 0.70 1.21; In 5: 2.57 -0.38 0.27; Zn 41: 0.98 1.33 -2.10; O 123: 2.15 -0.24 -1.87; O 122: 1.55 -2.27 0.40; O 125: -2.01 -1.97 0.53; O 119: 1.16 2.74 -0.77; O 151: -2.93 0.51 -0.14; O 81: -0.84 -0.01 3.06; O 121: 0.25 -2.63 -1.83; O 124: -1.06 2.72 1.55; O 89: 2.49 -0.48 2.38; Zn 69: -2.32 1.27 -2.02; O 85: 2.00 2.23 1.86; O 143: -0.65 1.32 -3.08; Ga 29: -3.14 -1.27 -0.77; O 118: -2.28 -1.26 -2.39; Zn 42: 1.55 -1.63 -3.04; O 108: 3.89 1.19 -0.48; In 3: -0.61 3.94 -0.26; O 139: -2.28 3.05 -1.17", "nuclei": [{"nucleus": "²H of atom 161", "is": "an H on metal", "neighbours_(and_how_many_O_each_metal_has)": "Zn at 1.81 Å (3 O), In at 1.88 Å (3 O); nearest O at 2.78 and 2.86 Å", "C_Q_MHz": {"r²SCAN": 0.036, "LAK": 0.037, "HSE06": 0.037}, "η": {"r²SCAN": 0.73, "LAK": 0.74, "HSE06": 0.75}}, {"nucleus": "¹⁷O of atom 123", "is": "the most changed O within 4 Å", "neighbours_(and_how_many_O_each_metal_has)": "Zn at 1.92 Å (4 O), Zn at 1.97 Å (4 O), In at 2.19 Å (5 O), In at 2.20 Å (6 O)", "from_the_defect_Å": 2.67, "in_the_perfect_film": "Zn at 1.89 Å (4 O), Zn at 2.00 Å (4 O), In at 2.12 Å (6 O), In at 2.26 Å (6 O)", "moved_from_there_Å": 0.1, "in_the_perfect_film_in_r²SCAN": {"C_Q_MHz": 1.07, "η": 0.76}, "C_Q_MHz": {"r²SCAN": -1.45, "LAK": -1.37, "HSE06": -1.55}, "η": {"r²SCAN": 0.82, "LAK": 0.96, "HSE06": 0.65}}, {"nucleus": "⁶⁷Zn of atom 58", "is": "the nearest metal to an H on metal", "neighbours": "O at 1.89, 1.91 and 1.99 Å; H at 1.81 Å; nearest metal Ga at 2.96 Å", "from_the_defect_Å": 1.8, "in_the_perfect_film": "O at 1.90, 1.92, 1.98 and 2.03 Å; nearest metal Ga at 2.96 Å", "moved_from_there_Å": 0.05, "in_the_perfect_film_in_r²SCAN": {"C_Q_MHz": 26.5, "η": 0.55}, "C_Q_MHz": {"r²SCAN": 29.3, "LAK": 29.4, "HSE06": 29.8}, "η": {"r²SCAN": 0.83, "LAK": 0.82, "HSE06": 0.87}}], "other_atoms_within_4_Å": {"columns": "the atom (and its neighbours), its distance from the defect in Å, C_Q in MHz in the perfect film in r²SCAN, the same here in r²SCAN, LAK and HSE06, and η here in r²SCAN", "rows": ["In 22 (3 O and 1 H, was 4 O) 1.88 184 238 232 254 0.49", "In 5 (5 O, was 6 O) 2.37 152 207 205 217 0.89", "Zn 41 (4 O) 2.52 17.4 27.5 28.1 28.0 0.30", "O 122 (In2GaZn) 2.73 -1.70 -2.09 -1.95 -2.24 0.69", "O 125 (GaZn2) 2.86 4.27 4.55 4.24 4.70 0.17", "O 119 (In2GaZn) 2.89 1.67 1.80 1.69 1.85 0.37", "O 151 (InGaZn2) 2.97 -2.53 -2.65 -2.56 -2.79 0.91", "O 81 (In3) 3.17 5.09 5.24 4.76 5.61 0.58", "O 121 (InZn3) 3.21 1.71 1.86 1.75 1.98 0.76", "O 124 (In2Zn2) 3.31 3.20 3.32 3.09 3.52 0.57", "O 89 (In2Zn) 3.32 4.57 5.26 5.11 5.40 0.55", "Zn 69 (4 O) 3.33 22.0 21.8 22.4 22.2 0.23", "O 85 (InGaZn) 3.33 3.37 3.11 2.88 3.27 0.49", "O 143 (InZn3) 3.41 -1.65 1.70 1.56 1.79 0.51", "Ga 29 (4 O) 3.48 13.5 14.4 14.4 15.1 0.45", "O 118 (Ga2Zn) 3.54 -4.29 -4.20 -4.04 -4.38 0.54", "Zn 42 (4 O) 3.72 20.6 19.0 19.5 19.6 0.62", "O 108 (In3Zn) 3.81 2.18 2.22 2.12 2.32 0.24", "In 3 (6 O) 3.95 140 144 144 153 0.41", "O 139 (In2Zn) 3.98 4.32 4.18 3.93 4.41 0.56"]}, "run_times": ["r²SCAN ground state, with core levels and field gradients, in VASP, 2 runs (162 atoms): 637 to 890 s each on 16 vCPUs (AMD EPYC, Intel Xeon).", "LAK ground state, with core levels and field gradients, in VASP (162 atoms): 881 s on 16 vCPUs (AMD EPYC).", "HSE06 ground state, with core levels and field gradients, in VASP (162 atoms): 2,725 s on 16 vCPUs (Intel Xeon)."]}